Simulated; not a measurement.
{"formula": "K2Hg3Si2S8", "space_group": "C2", "property": "Bader charges", "method": {"name": "r²SCAN+rVV10, with Bader's analysis of the density", "program": "our DFT code", "known_error": "In our tests on over 100 crystals, our DFT code's and VASP's mean charges of an element differed by 0.01 e in the median, and by about 0.3 e at most, in perchlorates, where our DFT code's match a calculation with all the electrons."}, "notes": ["Sites are numbered by element in the order of the structure's list, and are given only where an element's atoms differ by 0.05 e or more.", "A Bader charge is not an oxidation state: in a salt it's usually smaller, and in an alloy it also counts how the atoms share the space.", "Our own script averages the atoms' charges, and gives any maximum of the density on a bond between two like atoms of a non-metal or metalloid to those atoms.", "The values leave out spin–orbit coupling.", "The remaining notes are on the crystal's structure and ground state.", "The gap in r²SCAN+rVV10 is typically 20 to 30% too narrow, by our tests."], "structure": {"cell": {"a": 9.61, "b": 8.132, "c": 9.58, "beta": 93.98}, "sites": [["K", "4c", 0.2235, 0, 0.7355], ["Hg", "2a", 0, 0.321, 0], ["Hg", "2a", 0, 0.8077, 0], ["Hg", "2b", 0, 0.6363, 0.5], ["Si", "4c", 0.2345, 0.4961, 0.7674], ["S", "4c", 0.0457, 0.3551, 0.7538], ["S", "4c", 0.0817, 0.8475, 0.2431], ["S", "4c", 0.2391, 0.6363, 0.5765], ["S", "4c", 0.2507, 0.1384, 0.0506]], "relaxed_in": "r²SCAN+rVV10", "starting_structure": "a calculated one from the Open Quantum Materials Database"}, "values": {"mean_charges_e": {"K": 0.84, "Hg": 0.58, "Si": 2.69, "S": -1.1}, "charges_of_unlike_sites_e": {"S1": -1.07, "S2": -1.07, "S3": -1.01, "S4": -1.24}, "mean_basin_volumes_Å3": {"K": 20.6, "Hg": 24.4, "Si": 5.7, "S": 30.5}}, "ground_state": {"method": "r²SCAN+rVV10", "program": "our DFT code", "energy_above_hull_meV_per_atom": 0, "magnetic_order": "none"}, "run_times": {"this_property": ["Our DFT code, r²SCAN+rVV10 single point with Bader charges (15 atoms, 108 k-points): 26 s on 16 vCPUs (Intel Xeon)."]}}